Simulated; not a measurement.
{"formula": "V3O4F2", "space_group": "Pc", "property": "magnetic ordering temperature, exchange couplings and magnons", "method": {"name": "r²SCAN linear response, with a classical Monte Carlo", "program": "The DFT code and UppASD 6.0.2", "known_error": "On insulators it came within a fifth of the measured ordering temperature for 10 of 16 in our first test, but within a quarter for only 3 of 11 in a second, where it gave 0.5 to 5 times the measured one."}, "notes": ["The spins are turned slightly, with all the electrons free to relax, and the energy is mapped on E = −Σ J e·e over pairs of unit vectors, so a positive J favours parallel spins.", "The response is on a k-mesh of 486 points, with 192 empty bands and a smearing of 0.1 eV.", "The response leaves out the U with which the crystal was relaxed.", "The Curie–Weiss temperature is much rougher than an ordering temperature, and can have the wrong sign where couplings compete.", "An element's sites are numbered as they come in the structure.", "The remaining notes are on the crystal's structure and ground state.", "In our tests on oxides, the gap in r²SCAN with a U missed measured ones by 0.5 eV on average, and was about as often too wide as too narrow.", "r²SCAN+U can choose the wrong magnetic order, or give one to a crystal that really has none.", "With a U, an order of the d orbitals can distort a crystal far more than it really does."], "values": {"curie_temperature_K": null}, "structure": {"cell": {"a": 4.548, "b": 4.579, "c": 10.166, "beta": 115.96}, "sites": [["V", "2a", 0, 0.2042, 0], ["V", "2a", 0.3128, 0.2236, 0.3154], ["V", "2a", 0.6209, 0.2489, 0.6596], ["O", "2a", 0.2681, 0.058, 0.4874], ["O", "2a", 0.3288, 0.4351, 0.1533], ["O", "2a", 0.6121, 0.0703, 0.827], ["O", "2a", 0.9359, 0.0373, 0.1522], ["F", "2a", 0.0081, 0.4563, 0.8292], ["F", "2a", 0.6752, 0.4528, 0.488]], "relaxed_in": "r²SCAN+U (U = 1 eV on V)", "starting_structure": "a calculated one from the Materials Project"}, "ground_state": {"method": "r²SCAN+U", "program": "dft", "energy_above_hull_meV_per_atom": 2, "magnetic_order": "ferromagnetic"}, "notes_on_the_results": {"notes": ["Since this calculation closes the gap, none of the figures below is given as a value.", "In this calculation it is a metal, although the ground state has a gap, so what follows are a metal's couplings and may be far from the insulator's. Its spins are V3 1.86, V1 1.32 and V2 1.81 μB, with what they induce around them.", "The chief couplings in meV, each with the first atom's number of such neighbours: V1–V2 +34.6 (1 at 2.88 Å), +25.9 (1 at 3.42 Å); V3–V1 +13.1 (1 at 3.12 Å), +40.1 (1 at 3.30 Å), +34.5 (1 at 3.52 Å), +28.3 (1 at 3.59 Å); V3–V2 +3.3 (1 at 3.15 Å), +31.1 (1 at 3.33 Å). They are chosen by strength, number and nearness, and the strongest left out is V3–V2 +20.2 (1 at 3.50 Å).", "All of one atom's couplings add up to: V3 +192, V1 +203, V2 +162 meV. The model fades them out between 7 and 14 Å, and each sum is of the faded ones, though the chief couplings are given whole. Couplings that aren't listed change these sums markedly.", "In the model this order is stable against every small turn, so no spiral, canting or other order lies lower.", "In a classical Monte Carlo (UppASD) it orders at 511 K, against 723 K in mean field. The Curie–Weiss temperature is +681 K.", "Magnons, by UppASD's linear spin-wave theory without anisotropy: their band is 422 meV wide, and the stiffness D of ħω = Dq² is 372 meV Å², the geometric mean of three principal values that run from 340 to 430. That is an exchange stiffness A of 7.8 pJ/m. The higher magnons would be broadened by the electrons' spin flips.", "The remaining notes are on the crystal's structure and ground state.", "The crystal's relaxation began in space group Pmn2_1 with 18 atoms in the primitive cell, and didn't keep that symmetry."]}, "run_times": {"this_property": ["r²SCAN single point (18 atoms, 72 k-points, spin-polarised, light settings): 93 s on 4 vCPUs (Intel Xeon).", "r²SCAN single point with exchange couplings (18 atoms, 486 k-points, spin-polarised): 2.8 h on 16 vCPUs (Intel Xeon).", "UppASD, classical Heisenberg Monte Carlo temperature scan with the model's ground state and spin waves (6 spins and 1,104 couplings per cell, supercells of some thousands of spins): 17 s on 16 vCPUs (Intel Xeon).", "Together these used 46 vCPU-hours."]}}